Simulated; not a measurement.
{"material": "amorphous Y₀.₉La₀.₁O₁.₂₉N₀.₁₄ on SiGe", "family": "amorphous insulators on silicon, germanium and other cubic channels", "design": {"channel": "SiGe", "host": "Y", "guest": "La", "share": 0.1, "nitrogen": 0.1}, "what": "one cell of amorphous Y₀.₉La₀.₁O₁.₂₉N₀.₁₄", "formula": "La4Y36N6O51", "method": "Quenched from the melt with the learned potential PET-MAD, which also gave the vibrations, and relaxed with its cell in r²SCAN (our DFT code). The gap with vibrations is from one snapshot, so its difference from the gap at rest is noisy. A gap is at Γ. It passes over one filled level for every 20 anions, and up to as many empty ones that are spread over fewer than ten atoms. The optical permittivity is from r²SCAN in VASP.", "check_against_measurements": {"summary": "This method failed its check, against internal photoemission from one group on 12 channels and photoemission from seven groups on silicon. Between channels, a change in the insulator's conduction edge over the channel's valence edge was 0.68 eV off (root mean square), where 0.5 was allowed and predicting no change gives 0.70. A change of insulator was 0.69 eV off for electrons, against 0.64, and 0.87 for holes, against 0.92. Without silica, both were about twice as far off as predicting no change. Against internal photoemission, the conduction edges of insulators other than silica lay 0.5 eV too low on silicon, on average, and 0.5 eV too high on germanium. Barriers for holes were 0.7 eV too high on average, and Al₂O₃'s and HfO₂'s on silicon 0.9 to 2.3 eV too high. Nine of the alloy channels weren't compared, SiGe among them. The channel's gap, which the barrier for electrons subtracts, is unchecked, as are the density, the permittivity and the bonds.", "properties": {}}, "caveats": ["By our own rule, a cell is partly crystallised if its cations' strongest Bragg peak is over half a perfect crystal's. Glassy ones have 0.15 to 0.4 of it, and some lie between.", "The hybrid's gaps of these glasses can miss those of real films by about 2 eV either way. Silica's is 9.9 eV against a measured 8.9 (Afanas'ev and Stesmans, 2000)."], "quench_ps": 13.8, "partly_crystallised": false, "density_g_cm3": 4.936, "optical_permittivity_zz": 4.089, "gap_ev": {"r2scan": 2.958, "hse06": 3.74, "dielectric_dependent_pbe0": 4.424, "dielectric_dependent_pbe0_with_vibrations": 4.263}, "cations": {"La": {"anions_around": 5.75, "median_bond_angstrom": 2.46}, "Y": {"anions_around": 5.75, "median_bond_angstrom": 2.28}}, "largest_force_left_ev_angstrom": 0.031, "structure_from_learned_potential": {"lattice_angstrom": [[11.6, 0.0, 0.0], [0.0, 11.6, 0.0], [0.0, 0.0, 11.6]], "sites_fractional": [["Y", 0.0901, 0.8069, 0.7263], ["O", 0.775, 0.7444, 0.9951], ["Y", 0.0218, 0.0803, 0.5289], ["O", 0.3454, 0.2096, 0.6593], ["O", 0.709, 0.7085, 0.2475], ["O", 0.7929, 0.0806, 0.7921], ["Y", 0.7539, 0.3022, 0.3988], ["Y", 0.6055, 0.8077, 0.3868], ["Y", 0.1653, 0.7377, 0.9996], ["Y", 0.021, 0.8583, 0.2833], ["Y", 0.3952, 0.5612, 0.0156], ["Y", 0.0778, 0.6183, 0.5047], ["Y", 0.1822, 0.3112, 0.6345], ["O", 0.4626, 0.9141, 0.494], ["O", 0.1818, 0.4026, 0.2522], ["O", 0.8844, 0.9404, 0.182], ["Y", 0.3435, 0.598, 0.6902], ["O", 0.2876, 0.6632, 0.1339], ["La", 0.1449, 0.3436, 0.0595], ["O", 0.0267, 0.726, 0.1445], ["O", 0.2251, 0.6382, 0.3833], ["N", 0.5041, 0.718, 0.7193], ["O", 0.573, 0.5344, 0.9543], ["O", 0.2158, 0.7182, 0.609], ["Y", 0.7217, 0.8734, 0.1309], ["N", 0.0564, 0.4393, 0.566], ["Y", 0.9751, 0.1055, 0.1598], ["Y", 0.6505, 0.5659, 0.1346], ["O", 0.1582, 0.2196, 0.4594], ["Y", 0.4844, 0.3137, 0.5977], ["O", 0.2803, 0.8831, 0.0223], ["N", 0.6193, 0.2171, 0.5077], ["O", 0.1077, 0.1453, 0.6844], ["O", 0.2268, 0.9223, 0.8018], ["O", 0.7395, 0.4555, 0.2625], ["Y", 0.1339, 0.583, 0.2235], ["O", 0.9487, 0.2567, 0.0354], ["O", 0.6505, 0.2647, 0.013], ["N", 0.4537, 0.5042, 0.5319], ["Y", 0.7928, 0.3183, 0.1299], ["Y", 0.5696, 0.0839, 0.3784], ["O", 0.0358, 0.0393, 0.3383], ["Y", 0.3947, 0.8371, 0.865], ["O", 0.1646, 0.1356, 0.1479], ["La", 0.4765, 0.2538, 0.1416], ["O", 0.2092, 0.9768, 0.5129], ["O", 0.7709, 0.4685, 0.5132], ["La", 0.9758, 0.1819, 0.8439], ["O", 0.0058, 0.0262, 0.9619], ["O", 0.0072, 0.7583, 0.8895], ["Y", 0.2271, 0.0857, 0.3323], ["O", 0.3062, 0.4237, 0.7387], ["O", 0.184, 0.2275, 0.8933], ["O", 0.7981, 0.4849, 0.0296], ["O", 0.9461, 0.756, 0.4192], ["O", 0.4745, 0.9867, 0.7669], ["O", 0.8823, 0.214, 0.5245], ["Y", 0.5772, 0.8909, 0.6488], ["O", 0.8428, 0.3325, 0.768], ["O", 0.7091, 0.6961, 0.4967], ["O", 0.725, 0.553, 0.7573], ["N", 0.575, 0.2773, 0.7673], ["Y", 0.8477, 0.9167, 0.8789], ["O", 0.6577, 0.21, 0.2568], ["Y", 0.3701, 0.282, 0.8553], ["Y", 0.8175, 0.5972, 0.3676], ["Y", 0.0451, 0.3491, 0.3817], ["O", 0.2309, 0.8893, 0.2899], ["Y", 0.5933, 0.1089, 0.8983], ["Y", 0.6181, 0.5776, 0.601], ["O", 0.5818, 0.9305, 0.2477], ["Y", 0.7433, 0.2003, 0.6583], ["O", 0.4427, 0.7254, 0.3427], ["Y", 0.2236, 0.059, 0.9819], ["O", 0.9109, 0.2622, 0.2728], ["Y", 0.3916, 0.5472, 0.3521], ["Y", 0.3002, 0.8159, 0.4538], ["O", 0.3451, 0.3821, 0.0143], ["Y", 0.8896, 0.4812, 0.6592], ["N", 0.4155, 0.1327, 0.9833], ["O", 0.9733, 0.9302, 0.6498], ["O", 0.2931, 0.6697, 0.8726], ["O", 0.4077, 0.1357, 0.2979], ["O", 0.6989, 0.9753, 0.9796], ["O", 0.7012, 0.9352, 0.501], ["Y", 0.8423, 0.8166, 0.5771], ["O", 0.9586, 0.6698, 0.6476], ["O", 0.9928, 0.5337, 0.3427], ["O", 0.4836, 0.4985, 0.1891], ["Y", 0.6851, 0.3981, 0.8725], ["Y", 0.9234, 0.6286, 0.0084], ["La", 0.4006, 0.8431, 0.1722], ["O", 0.5054, 0.7594, 0.0065], ["Y", 0.6427, 0.6937, 0.8628], ["O", 0.7385, 0.827, 0.7451], ["O", 0.0929, 0.5376, 0.0322], ["Y", 0.2882, 0.0381, 0.6673]]}, "structure_after_r2scan": {"lattice_angstrom": [[11.464, -0.115, 0.065], [-0.115, 11.667, -0.063], [0.065, -0.063, 11.714]], "sites_fractional": [["Y", 0.0968, 0.8136, 0.7269], ["O", 0.7641, 0.7195, 0.0139], ["Y", 0.0202, 0.0834, 0.5357], ["O", 0.3407, 0.1993, 0.661], ["O", 0.7098, 0.713, 0.2534], ["O", 0.7863, 0.0853, 0.7866], ["Y", 0.7502, 0.3093, 0.3996], ["Y", 0.6088, 0.8118, 0.3851], ["Y", 0.1652, 0.7288, 0.0], ["Y", 0.0193, 0.8586, 0.2791], ["Y", 0.3975, 0.5601, 0.0192], ["Y", 0.079, 0.62, 0.5049], ["Y", 0.1821, 0.3103, 0.6342], ["O", 0.4518, 0.9197, 0.516], ["O", 0.1819, 0.4042, 0.2582], ["O", 0.8853, 0.9407, 0.1777], ["Y", 0.342, 0.5962, 0.6897], ["O", 0.2849, 0.6647, 0.1345], ["La", 0.1488, 0.3368, 0.0691], ["O", 0.0218, 0.7197, 0.1445], ["O", 0.2239, 0.6415, 0.3805], ["N", 0.5056, 0.7133, 0.723], ["O", 0.5743, 0.5349, 0.9552], ["O", 0.218, 0.7213, 0.6083], ["Y", 0.7215, 0.8706, 0.125], ["N", 0.0641, 0.4446, 0.57], ["Y", 0.9696, 0.1101, 0.1756], ["Y", 0.6581, 0.5725, 0.1311], ["O", 0.1569, 0.2193, 0.4611], ["Y", 0.4784, 0.3168, 0.6023], ["O", 0.2736, 0.8811, 0.0172], ["N", 0.6118, 0.2216, 0.5062], ["O", 0.0686, 0.1761, 0.6857], ["O", 0.2426, 0.9294, 0.789], ["O", 0.7402, 0.461, 0.2614], ["Y", 0.1291, 0.5809, 0.2252], ["O", 0.9494, 0.2523, 0.0471], ["O", 0.6533, 0.2595, 0.0109], ["N", 0.4532, 0.5069, 0.5298], ["Y", 0.7911, 0.3196, 0.1325], ["Y", 0.5709, 0.0894, 0.3728], ["O", 0.0293, 0.0385, 0.3433], ["Y", 0.3978, 0.8359, 0.8663], ["O", 0.1603, 0.1291, 0.1482], ["La", 0.4741, 0.2438, 0.1333], ["O", 0.2057, 0.9804, 0.516], ["O", 0.7738, 0.4734, 0.5147], ["La", 0.968, 0.1961, 0.8524], ["O", 0.0116, 0.0225, 0.9399], ["O", 0.0109, 0.7521, 0.8861], ["Y", 0.2228, 0.0847, 0.334], ["O", 0.3186, 0.4179, 0.7353], ["O", 0.1812, 0.2275, 0.8973], ["O", 0.7998, 0.4766, 0.0267], ["O", 0.9487, 0.7579, 0.4173], ["O", 0.4945, 0.9795, 0.7688], ["O", 0.8782, 0.2217, 0.5161], ["Y", 0.5883, 0.8793, 0.6496], ["O", 0.839, 0.3367, 0.7666], ["O", 0.7034, 0.6997, 0.4997], ["O", 0.7264, 0.5525, 0.7597], ["N", 0.5728, 0.2769, 0.766], ["Y", 0.8554, 0.927, 0.8617], ["O", 0.6578, 0.2122, 0.2552], ["Y", 0.3686, 0.277, 0.8549], ["Y", 0.8156, 0.6004, 0.3695], ["Y", 0.0426, 0.3503, 0.391], ["O", 0.2253, 0.891, 0.2902], ["Y", 0.5992, 0.1042, 0.8942], ["Y", 0.6193, 0.5757, 0.6036], ["O", 0.5836, 0.931, 0.2466], ["Y", 0.7409, 0.2047, 0.6537], ["O", 0.4397, 0.7361, 0.3462], ["Y", 0.2117, 0.053, 0.9703], ["O", 0.9093, 0.2668, 0.2766], ["Y", 0.3925, 0.5533, 0.3514], ["Y", 0.2937, 0.8177, 0.4516], ["O", 0.3499, 0.378, 0.0156], ["Y", 0.8923, 0.4836, 0.6608], ["N", 0.4163, 0.1286, 0.9784], ["O", 0.9715, 0.9315, 0.66], ["O", 0.2928, 0.6678, 0.8713], ["O", 0.4067, 0.1277, 0.2934], ["O", 0.7038, 0.964, 0.9701], ["O", 0.7054, 0.9354, 0.5016], ["Y", 0.8484, 0.8148, 0.5753], ["O", 0.9588, 0.673, 0.6441], ["O", 0.9904, 0.5318, 0.3493], ["O", 0.484, 0.5151, 0.1879], ["Y", 0.6837, 0.3979, 0.8741], ["Y", 0.924, 0.6221, 0.0041], ["La", 0.3958, 0.8448, 0.1701], ["O", 0.5033, 0.761, 0.0082], ["Y", 0.645, 0.6922, 0.8645], ["O", 0.7455, 0.8193, 0.744], ["O", 0.0917, 0.5292, 0.0356], ["Y", 0.334, 0.0205, 0.649]]}, "run_times": ["r²SCAN and HSE06 on the channel's crystal in our DFT code (8 atoms): 40 s on 16 vCPUs (AMD EPYC).", "melt, quench and vibrations of the glass with PET-MAD, 6 runs (97 atoms): 1,808 to 3,232 s each on 4 vCPUs (AMD EPYC).", "r²SCAN relaxation of the glass in our DFT code, 6 runs (97 atoms): 162 to 322 s each on 16 vCPUs (AMD EPYC, Intel Xeon).", "levels of the glass in our DFT code, once with HSE06 and twice with dielectric-dependent PBE0, 6 runs (97 atoms): 227 to 491 s each on 16 vCPUs (AMD EPYC, Intel Xeon).", "melt and quench of the insulator on the channel with PET-MAD, 10 runs (220 atoms): 570 to 2,339 s each on 16 vCPUs (AMD EPYC, Intel Xeon).", "r²SCAN relaxation of the stack in our DFT code, 10 runs (220 atoms): 205 to 531 s each on 16 vCPUs (AMD EPYC, Intel Xeon)."]}